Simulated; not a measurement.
{"formula": "LaPdAu2Zn2", "space_group": "Cmmm", "property": "orbital make-up of the electronic states", "method": {"name": "r²SCAN, with Löwdin's projections of the states", "program": "our DFT code", "known_error": "In our tests on 61 crystals, our DFT code and VASP agreed within 0.05 eV on a centre and 1 point on a share nine times in ten, but another choice of orbitals often changes a share by 10 to 60% of itself, and typically moves a centre by 0.1 eV, or by 0.3 for an early metal's d and 0.7 for a metal's p."}, "notes": ["Our DFT code projects the states on free atoms' orbitals, made orthogonal by Löwdin's method, and our own script averages over energy, so counts and shares are approximate.", "A shell's centre is the mean energy of the middle 80% of its filled states, over all its element's atoms, and its marks are the means around their 10% and 90% points. Its count includes its share of the bonds, so a formally empty shell has one too.", "In our tests against measurement (in arXiv:1505.05245 and arXiv:2007.11150), r²SCAN put the d states of Zn and Cd 1.6 to 3.2 eV too high.", "Energies are from the Fermi level, and states are counted down to −12 eV, or −17 for La 5d and Zn 3d. A shell may have gaps between its marks, so its centre is a mean and needn't be a level. Weight in a distant band can pull a mark far out, and the centre too.", "Densities of states are of both spins, and are converged to about 5%, except beside narrow peaks and in dips. Those at the Fermi level are averaged over about 0.1 eV, so beside a steep edge they take in its tail.", "The d shell of La is wide enough to take in part of the neighbours' states, so its weight in the filled states and at the Fermi level can be too high.", "The f shell of La is empty in the free atom, so its count is mixed in from other states, and its weight in the filled states and at the Fermi level depends much on the projection.", "These states are calculated without spin–orbit coupling, which would split Au 5d."], "caution": "Some of these results are doubtful; see the notes after them.", "values": {"filled_shells": {"La 5d": {"electrons_per_atom": 2.3, "centre_eV": -2.79, "lower_mark_eV": -6.6, "upper_mark_eV": -0.2}, "La 4f": {"electrons_per_atom": 0.2, "centre_eV": -2.5, "lower_mark_eV": -5.8, "upper_mark_eV": -0.2}, "Pd 4d": {"electrons_per_atom": 9.5, "centre_eV": -2.82, "lower_mark_eV": -4.9, "upper_mark_eV": -1.7}, "Au 5d": {"electrons_per_atom": 9.6, "centre_eV": -5.09, "lower_mark_eV": -6.5, "upper_mark_eV": -3.4}, "Zn 3d": {"electrons_per_atom": 10.0, "centre_eV": -7.58, "lower_mark_eV": -8.0, "upper_mark_eV": -6.8}}, "states_at_the_fermi_level_per_eV_per_atom": 0.51, "mean_states_per_eV_per_atom_in_ranges_from_the_fermi_level": {"−1.5 to 0 eV": 0.4, "−0.3 to 0 eV": 0.54, "0 to 0.3 eV": 0.5, "0 to 1.5 eV": 0.49}, "shares_at_the_fermi_level_percent": {"La 5d": 37, "Pd 4d": 10, "Au 5d": 6, "La 4f": 3, "Zn 3d": 1, "the rest": 43}, "states_at_the_fermi_level_per_eV_per_atom_of_its_element": {"La 5d": 1.12, "La 4f": 0.1, "Pd 4d": 0.31, "Au 5d": 0.094, "Zn 3d": 0.011}}, "structure": {"cell": {"a": 5.351, "b": 9.684, "c": 4.436}, "sites": [["La", "2a", 0, 0, 0], ["Pd", "2c", 0.5, 0, 0.5], ["Au", "4i", 0, 0.3237, 0], ["Zn", "4f", 0.25, 0.25, 0.5]], "relaxed_in": "r²SCAN", "starting_structure": "a calculated one from the Open Quantum Materials Database"}, "ground_state": {"method": "r²SCAN", "program": "our DFT code", "energy_above_hull_meV_per_atom": 69, "magnetic_order": "none"}, "notes_on_the_results": {"notes": ["Within 1.5 eV of the Fermi level the density of states, per eV and atom and averaged over about 0.1 eV, is highest (0.59) at +0.35 eV. Within 1.5 eV of the Fermi level it is lowest (0.27) at −1.10 eV.", "The rest of the states lies in shells that aren't named, such as most elements' outer s, or in no orbital, as between the atoms. At the Fermi level it is so large that the named shells are a poor description. Most metals' empty p shells aren't projected on, so their neighbours' counts and shares take in part of that weight."]}, "run_times": {"this_property": ["Our DFT code, r²SCAN single point with density of states (6 atoms, 8×8×8 k-mesh, 2,940-point k-mesh for the density of states): 21 s on 16 vCPUs (AMD EPYC)."]}}